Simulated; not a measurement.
{"formula": "Ca4SiN4", "space_group": "P2_1/c", "property": "point defect", "of": {"defect": "C on N's site", "site": ["N", "4e", 0.3984, 0.5306, 0.6047]}, "method": {"name": "HSE06 supercell at one k-point, with the atoms held where r²SCAN left them after a search in PBEsol, and corrected for its size", "program": "VASP 6.6.1, with our DFT code for the band gap and the permittivities, and pydefect 0.10.1 for the correction"}, "notes": ["Only the nearest neighbours are listed, so longer bonds may be left out.", "The remaining notes are on the crystal's structure and ground state.", "The gap in r²SCAN is typically 20 to 30% too narrow, by our tests."], "caution": "Some of these results are doubtful; see the notes after them.", "values": {"host_band_gap_eV": 2.46, "stable_charges": null, "transition_levels": [{"charges": "+3/+2", "above_valence_band_eV": 0.14, "below_conduction_band_eV": 2.33}, {"charges": "+2/0", "above_valence_band_eV": null, "below_conduction_band_eV": null}, {"charges": "0/-1", "above_valence_band_eV": 1.65, "below_conduction_band_eV": 0.81}]}, "structure": {"cell": {"a": 9.138, "b": 5.958, "c": 10.952, "beta": 116.29}, "sites": [["Ca", "4e", 0.0459, 0.0805, 0.3787], ["Ca", "4e", 0.149, 0.0776, 0.154], ["Ca", "4e", 0.3548, 0.6514, 0.2317], ["Ca", "4e", 0.4194, 0.244, 0.4563], ["Si", "4e", 0.233, 0.6464, 0.4516], ["N", "4e", 0.0941, 0.7458, 0.5114], ["N", "4e", 0.1626, 0.0684, 0.8256], ["N", "4e", 0.3001, 0.621, 0.8885], ["N", "4e", 0.3984, 0.5306, 0.6047]], "relaxed_in": "r²SCAN", "starting_structure": "a measured one from the Crystallography Open Database"}, "ground_state": {"method": "r²SCAN", "program": "our DFT code", "energy_above_hull_meV_per_atom": 0, "magnetic_order": "none"}, "notes_on_the_results": {"notes": ["Charges from +3 to −1 were calculated, in a supercell of 72 atoms whose images lie 10.9 Å apart. There, at one mean-value k-point, away from Γ, VASP relaxed 17 defect structures with PBEsol, and then, with r²SCAN, the best at each charge that the defect held. A relaxation stops, often at its first step in the second functional, once it is predicted to gain under 4 meV more in the first or 8 meV in the second, and that gain is counted. One that runs out of steps may have up to 50 meV left. The size correction (after Kumagai and Oba) uses a static permittivity of 13.2 to 17.7 by axis. Of three sites it is on the one that is lowest at a charge of −1, by 0.14 and 0.48 eV in PBEsol. Its other charges were started only there, and on another site its levels may differ. Of the four sites that N has, only three were calculated.", "VASP then ran HSE06 on five of the defect's structures and on the perfect cell, with the atoms held. Those are the states that were stable in r²SCAN or might become so, and the hybrid hasn't tested any other charge. The valence-band top is the perfect cell's highest level, moved by r²SCAN's step from its k-point to the true top, and the gap of 2.5 eV is HSE06's by our DFT code.", "At a charge of +1 it was run only without spin, between two states that have spin. So a lower state there may have been missed, and the level that skips it isn't settled.", "As the Fermi level rises through the gap, the defect's charge seems to go from +3 to +2, then 0, then −1. (+3/+2) lies 0.14 eV above the valence-band top and 2.33 eV below the conduction-band bottom. (+2/0) isn't settled, and came out 0.74 eV above the valence-band top and 1.72 eV below the conduction-band bottom. It takes more than one electron at once, but there the charge +1 lies 0.07 eV higher, so near that a negative U isn't shown. (0/−1) lies 1.65 eV above the valence-band top and 0.81 eV below the conduction-band bottom.", "Counting from the valence-band top, the study from r²SCAN's energies, in the same gap, has (+3/+2) at 0.12 eV; (+2/0) at 0.66 eV; (0/−1) at 1.70 eV.", "At a charge of −1, it has 1 Si at 1.91 Å and 5 Ca at 2.40 to 2.59 Å, where N had 1 Si at 1.82 Å and 5 Ca at 2.42 to 2.64 Å. At a charge of 0, with one unpaired electron and 64% of the atoms' spin on one C, it has 1 Si at 1.94 Å and 5 Ca at 2.48 to 2.65 Å, where N had 1 Si at 1.82 Å and 5 Ca at 2.42 to 2.64 Å. At a charge of +2, with one unpaired electron and 77% of the atoms' spin on one C and one N, it has 1 N at 1.48 Å, 1 Si at 1.87 Å and 2 Ca at 2.51 to 2.61 Å, where N had 1 Si at 1.82 Å and 5 Ca at 2.42 to 2.64 Å (of which 3 Ca are now 2.72 to 2.94 Å away), and lies 0.5 Å off the site, and one N atom has moved 0.8 Å towards the defect's site. At a charge of +3, it has 1 N at 1.35 Å, 1 Si at 1.89 Å and 2 Ca at 2.57 to 2.73 Å, where N had 1 Si at 1.82 Å and 5 Ca at 2.42 to 2.64 Å (of which 3 Ca are now 2.78 to 3.03 Å away), and lies 0.5 Å off the site, and one N atom has moved 1.0 Å towards the defect's site.", "That near the valence-band top, and at so high a charge, (+3/+2) may not lie in the gap at all, given the error of the correction for the cell's size.", "In the study in r²SCAN, the last hole at a charge of +3 is bound hardly more deeply, if at all, than one that traps itself in the perfect crystal, which gains 0.31 eV with its self-interaction avoided. So it may belong or pass to the host, and that charge may not be stable. HSE06 often makes so wide a gap too narrow, by a few tenths of an eV or, in the widest, by over 2 eV, so levels may lie further from one edge or both than is given, and one just inside the true gap may be missed.", "The remaining notes are on the crystal's structure and ground state.", "Learned potentials relaxed some other structures of this formula and put them higher, and DFT didn't calculate them, so one may still be lower."], "on_the_method": {"known_error": "Only two deep acceptors' levels were checked, which were 0.06 and 0.13 eV deeper than measured."}}, "run_times": {"this_property": ["Our DFT code, r²SCAN single point (36 atoms, 24 k-points): 13 s on 4 vCPUs (Intel Xeon 6975P-C).", "Our DFT code, HSE06 single point (36 atoms, 24 k-points): 2.1 min on 32 vCPUs (AMD EPYC).", "Our DFT code, r²SCAN single point with band energies (36 atoms, 50 k-points, bands at 4 k-points): 9 s on 16 vCPUs (AMD EPYC).", "Our DFT code, r²SCAN DFPT Γ-point phonons, permittivity and Born charges with their ground state (36 atoms, 36 k-points, further k-points of its own for the field's response): 1.9 min on 16 vCPUs (AMD EPYC).", "pydefect, finite-size charge corrections, 22 runs: 2 to 3 s each on 4 vCPUs, summing to 48 s.", "Its runs, timed or not, include those on the perfect crystal, and the semilocal search for the defect's structures."]}}